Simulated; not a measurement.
{"formula": "Rb3H6TeO6Cl3", "space_group": "R-3c", "property": "spin–orbit splittings at the band edges", "method": {"name": "r²SCAN with spin–orbit coupling", "program": "dft", "known_error": "In our tests on 11 semiconductors with no atom heavier than tellurium, r²SCAN's split-off energies were typically 5% under the measured ones (in Carrier and Wei, arXiv:cond-mat/0403409), while its gaps are usually too narrow, and its spin splittings have had only one test against measurement (Sakano et al., arXiv:1205.3005)."}, "notes": ["The bands, and so the gap, were made self-consistent with spin–orbit coupling, with no atom moved.", "The crystal has an inversion, which with time reversal keeps every level twofold, so no band's spins are split.", "Coordinates of k are in the reciprocal axes of the conventional cell.", "The remaining notes are on the crystal's structure and ground state.", "The gap in r²SCAN is typically 20 to 30% too narrow, by our tests."], "values": {"r²SCAN_gap_without_the_coupling_eV": 4.33, "r²SCAN_gap_with_the_coupling_eV": 4.32, "valence_top_at": "near k = (0, 1, 0.12)", "conduction_bottom_at": "Γ", "valence_spin_splitting_meV": 0, "valence_spin_splitting_coefficient_α_eV_Å": 0, "conduction_spin_splitting_meV": 0, "conduction_spin_splitting_coefficient_α_eV_Å": 0}, "structure": {"cell": {"a": 14.614, "c": 10.533}, "sites": [["Rb", "18e", 0.4539, 0, 0.25], ["H", "36f", 0.0599, 0.1459, 0.3469], ["Te", "6b", 0, 0, 0], ["Cl", "18e", 0.2349, 0, 0.25], ["O", "36f", 0.022, 0.1197, 0.8995]], "relaxed_in": "r²SCAN", "starting_structure": "a calculated one from the Materials Project"}, "ground_state": {"method": "r²SCAN", "program": "dft", "energy_above_hull_meV_per_atom": 0, "magnetic_order": "none"}, "notes_on_the_results": {"notes": ["Without the coupling, neither edge is a threefold level that lies clear of the other bands, so no split-off energy is given."]}, "run_times": {"this_property": ["r²SCAN+SOC single point with band energies (38 atoms, 3×3×3 k-mesh, with a search for the band edges over many further k-points): 33 s on 16 vCPUs (AMD EPYC)."]}}